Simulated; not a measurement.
{"formula": "C10H14N2O8P2Zn2", "space_group": "P2_1/c", "property": "surface energy and band edges", "of": {"face": "(1 0 -2)", "terminations": ["H (out of ZnH), with C (out of CPO) at 0.96 Å, N at 1.19 Å, H at 1.61 Å, C at 1.88 Å and H at 2.15 Å beneath it as cut", "H, with O at 0.94 Å, PO (out of CPO) at 1.15 Å, Zn (out of ZnH) at 2.06 Å and 2 O at 2.42 Å beneath it as cut"]}, "method": {"name": "r²SCAN+rVV10 on a slab, with HSE06 for the band edges that are marked so", "program": "dft", "known_error": "In our tests on ten faces, ionisation energies were on average 0.4 eV off in HSE06 and 0.8 in r²SCAN, and up to 1.1 and 1.7 too low (MgO), and seven faces' affinities 0.3 and 0.4 eV off on average, and up to 0.9 and 1.2; the surface energy is untested."}, "notes": ["Layers, chains or molecules can stay where the learned potential left them, with forces under the limit, so the outer atoms' moves are unsure.", "The cut isn't flat, but goes round some atoms.", "The slab's two sides differ, so its energy and stress are their means, and any pair of numbers is in the order of the terminations.", "The slab is bare and stoichiometric. A learned potential (PET-OMat) chose its cut and starting positions, from which r²SCAN+rVV10 relaxed it, with its middle held. A reconstruction may have been missed.", "The remaining notes are on the crystal's structure and ground state.", "The gap in r²SCAN+rVV10 is typically 20 to 30% too narrow, by our tests."], "caution": "Some of these results are doubtful; see the notes after them.", "structure": {"cell": {"a": 11.209, "b": 5.072, "c": 16.4, "beta": 123.74}, "sites": [["N", "4e", 0.1903, 0.2025, 0.2478], ["H", "4e", 0.0542, 0.2454, 0.901], ["H", "4e", 0.0893, 0.5985, 0.7713], ["H", "4e", 0.1579, 0.1409, 0.5385], ["H", "4e", 0.2618, 0.6719, 0.5315], ["H", "4e", 0.2835, 0.0086, 0.7112], ["H", "4e", 0.4763, 0.5721, 0.7405], ["H", "4e", 0.4717, 0.6388, 0.8285], ["Zn", "4e", 0.3275, 0.2209, 0.8915], ["C", "4e", 0.0201, 0.5832, 0.6197], ["C", "4e", 0.0388, 0.0435, 0.0517], ["C", "4e", 0.0979, 0.0002, 0.2161], ["C", "4e", 0.1348, 0.255, 0.0857], ["C", "4e", 0.2077, 0.1713, 0.6832], ["P", "4e", 0.339, 0.6984, 0.9991], ["O", "4e", 0.2677, 0.072, 0.4623], ["O", "4e", 0.3251, 0.6459, 0.4148], ["O", "4e", 0.4587, 0.7199, 0.7705], ["O", "4e", 0.4926, 0.6749, 0.0885]], "relaxed_in": "r²SCAN+rVV10", "starting_structure": "a measured one from the Crystallography Open Database", "slab": {"atoms": 228, "thickness_A": 24.1, "surface_cell": {"a": 5.07, "b": 19.05, "gamma": 90.0}}}, "values": {"mean_surface_energy_J_per_m2": 0.34, "ionisation_energy_eV": [6.67, 7.51], "electron_affinity_eV": [3.64, 4.48], "ionisation_energy_hse06_eV": [7.51, 8.36], "electron_affinity_hse06_eV": [3.3, 4.16], "mean_tensile_surface_stress_averaged_over_directions_N_per_m": 0.0, "outer_atoms_move_out_from_slab_middle_A": [{"H": -0.29}, {"H": -0.01}]}, "ground_state": {"method": "r²SCAN+rVV10", "program": "dft", "energy_above_hull_meV_per_atom": 185, "magnetic_order": "none"}, "notes_on_the_results": {"notes": ["Relaxing moves H atoms by up to 1.4 Å, so the values are of a face that has rearranged, and may no longer end as it was cut.", "The cut breaks 2.1 N–Zn (2.01 Å) bonds per nm², besides 2.1 H···O (1.98 Å) hydrogen bonds, for the two new faces together."]}, "run_times": {"this_property": ["The learned potential PET-OMat, first guess at the structure, which DFT may not use (76 atoms): 21 s on 4 vCPUs (AMD EPYC).", "The learned potential PET-OMat, screening and relaxations of candidate slabs, 6 runs: from 12 s (at most 128 atoms) to 24 min (at most 200 atoms, 5 faces) on 16 vCPUs (AMD EPYC), summing to 52 min.", "r²SCAN+rVV10 single point, 14 runs: from 8 s (76 atoms, 3 k-points, cell with vacuum) to 2.5 min (228 atoms, 8 k-points, cell with vacuum) on 16 vCPUs, summing to 9.4 min.", "r²SCAN+rVV10 relaxation in a fixed cell, 6 runs (cell with vacuum): from 63 s (76 atoms, 8 k-points, 11 steps) to 4.4 min (228 atoms, 4 k-points, 21 steps) on 16 vCPUs (AMD EPYC), summing to 15 min.", "r²SCAN+rVV10 single point with band energies, 5 runs: from 6 s (76 atoms, 12 k-points, bands at 1 k-point) to 3.2 min (228 atoms, 4 k-points, bands at 13 k-points, cell with vacuum) on 16 vCPUs, summing to 8.6 min.", "HSE06 single point with band energies (76 atoms, 8 k-points, bands at 3 k-points): 29 s on 32 vCPUs (AMD EPYC).", "HSE06 single point, 3 runs (3 k-points, cell with vacuum): from 77 s (76 atoms) to 4.2 min (152 atoms) on 16 vCPUs, summing to 8.6 min.", "Together these used 25 vCPU-hours.", "These runs were for 3 cuts of its faces together."]}}